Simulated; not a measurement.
{"formula": "Sr2MgSb2", "space_group": "Cmc2_1", "property": "point defect", "of": {"defect": "La on Sr's site", "site": ["Sr", "4a", 0, 0.0293, 0]}, "method": {"name": "r²SCAN+rVV10 supercell at one k-point, searched from several starting structures in PBEsol, corrected for its size, and set against HSE06's band edges", "program": "VASP 6.6.1, with our DFT code for the band edges and the permittivity, and pydefect 0.10.1 for the correction"}, "notes": ["Charges from +1 to −1 were calculated, in a supercell of 50 atoms whose images lie 12.2 Å apart. There, at one mean-value k-point, away from Γ, VASP relaxed twelve defect structures with PBEsol, and then, with r²SCAN+rVV10, the best at each charge that the defect held. A relaxation stops, often at its first step in the second functional, once it is predicted to gain under 4 meV more in the first or 8 meV in the second, and that gain is counted. One that runs out of steps may have up to 50 meV left. The size correction (after Kumagai and Oba) uses a static permittivity of 13.9 to 14.4 by axis. Of two sites it is on the one that is lowest at a charge of +1, by 0.15 eV in PBEsol. Its other charges were started only there, and on another site its levels may differ.", "Where La has a partly filled d or f shell, its levels are less sure, since r²SCAN misplaces such a shell.", "Only the nearest neighbours are listed, so longer bonds may be left out.", "The remaining notes are on the crystal's structure and ground state.", "Without spin–orbit coupling, a narrow gap in r²SCAN+rVV10 of a compound of Sb, Te, Hg or Tl can be too wide as well as too narrow.", "With spin–orbit coupling a gap in r²SCAN+rVV10 is usually too narrow, so it needn't be nearer the real one than the gap without."], "caution": "Some of these results are doubtful; see the notes after them.", "structure": {"cell": {"a": 4.766, "b": 17.834, "c": 7.938}, "sites": [["Sr", "4a", 0, 0.0293, 0], ["Sr", "4a", 0, 0.2027, 0.3264], ["Mg", "4a", 0, 0.4051, 0.1545], ["Sb", "4a", 0, 0.1713, 0.7423], ["Sb", "4a", 0, 0.4364, 0.7891]], "relaxed_in": "r²SCAN+rVV10", "starting_structure": "a calculated one, made by putting other elements into a structure from the Materials Project or the Crystallography Open Database and relaxing it with the learned potential PET-OMat"}, "values": {"host_band_gap_eV": 1.36, "stable_charges": [1, 0], "transition_levels": [{"charges": "+1/0", "above_valence_band_eV": 1.34, "below_conduction_band_eV": 0.02, "kind": "shallow donor"}], "formation_energy_with_fermi_level_at_valence_band_top_eV": {"+1": -0.6, "0": 0.74}, "formation_energy_with_fermi_level_in_mid_gap_eV": 0.09, "growth_for_these_energies": {"favours_the_defect": "most", "chemical_potentials_from_elements_at_0_K_eV": {"La": -1.13, "Sr": -0.9}, "in_equilibrium_with": ["elemental Mg", "solid LaSb from the Materials Project"]}}, "ground_state": {"method": "r²SCAN+rVV10", "program": "our DFT code", "energy_above_hull_meV_per_atom": 0, "magnetic_order": "none"}, "notes_on_the_results": {"notes": ["Aligned by the mean electrostatic potential, HSE06's valence-band top lies 0.17 eV below r²SCAN+rVV10's, and its conduction-band bottom 0.05 eV above r²SCAN+rVV10's, whose gap is 1.15 eV with the supercell's settings. These values leave out spin–orbit coupling, which narrows the ground state's gap by 0.16 eV. Unless it is said below, a deep level stays put while those edges move, so its depth changes by that edge's shift.", "The level (+1/0) is shallow: no deeper state of its electron was found by a search that began in PBEsol, and a hydrogen-like model with a calculated band mass of 0.31 free-electron masses binds it by roughly 0.021 eV.", "At a charge of +1, it has 5 Sb at 3.18 to 3.31 Å and 4 Mg at 3.47 to 3.85 Å, where Sr had 5 Sb at 3.26 to 3.36 Å and 4 Mg at 3.48 to 3.82 Å.", "With the Fermi level at the valence-band top, the formation energy is 2.72 eV at a charge of −1. By these runs that charge is never stable, and in a larger cell the defect may not keep it.", "With the Fermi level less than 0.60 eV above the valence-band top its energy is below zero, so it would form until it had pushed the Fermi level back."], "on_the_method": {"known_error": "Twenty donors' levels were 0.15 eV from measured ones on average, but the seven deeper than 0.1 eV were 0.4 off and the worst 1.4; formation energies were 0.5 eV off for Schottky and Frenkel pairs, nearly all in halides, and a like calculation of neutral oxygen vacancies was 0.8 eV off."}}, "run_times": {"this_property": ["Our DFT code, r²SCAN single point, 2 runs (10 atoms): 13 s (36 k-points) and 25 s (144 k-points) on 4 vCPUs (AMD EPYC).", "Our DFT code, r²SCAN single point with band energies, 3 runs (10 atoms, 36 k-points): from 17 s (bands at 11 k-points) to 43 s (bands at 62 k-points) on 4 vCPUs (AMD EPYC), summing to 80 s.", "Our DFT code, HSE06 single point with band energies (10 atoms, 48 k-points, bands at 2 k-points): 97 s on 16 vCPUs (Intel Xeon).", "Our DFT code, r²SCAN single point with band energies (10 atoms, 72 k-points, bands at 4 k-points): 14 s on 4 vCPUs (Intel Xeon).", "Our DFT code, r²SCAN DFPT Γ-point phonons, permittivity and Born charges with their ground state (10 atoms, 80 k-points, 270-point k-mesh for the density and further k-points of its own for the field's response): 3.3 min on 16 vCPUs (Intel Xeon).", "pydefect, finite-size charge corrections, 13 runs: 2 to 4 s each on 4 vCPUs (Intel Xeon), summing to 41 s.", "Its runs, timed or not, include those on the perfect crystal, and any on an element, but not those behind its hull of competing phases."]}}